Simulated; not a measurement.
{"series": "Loss of C2Me2 from Cu(C2Me2)Z as a neutral molecule, in the gas", "what_changes": "the ligand Z, which stays", "about": "These values are gathered from the members' own records, and the series may have further members that aren't given here. A pair of members is compared in the methods that have both. The methods disagree on it if two put it in opposite orders, each by more than any stated margin, and it's otherwise too close to tell if one is within that margin. Signs are counted likewise. A percentage is null where the mean size is within the margin. Agreement between methods doesn't show that they're right.", "quantities": [{"quantity": "the reaction's enthalpy at 298 K, in kJ/mol", "methods_and_checks": ["Single points, in Gaussian bases, on PBE0-D3(BJ) structures, with shared vibrational and spin–orbit terms. CCSD(T) is in a triple-zeta basis, with MP2's correction to quadruple zeta. A member may never have been made. The check that follows covers only the members that are marked as within it. On 25 measured binding enthalpies of neutral ligands (mostly CO on transition metals, and amines and ethers on group 13), ωB97M-V is off by a mean of 13 kJ/mol (12%), and misses the marks that were set beforehand."], "members": [{"member": "CuCp(C2Me2) (Z = Cp)", "note": "It's within the check. ωB97M-V's reaction energy is 31 kJ/mol below CCSD(T)'s 189 (both electronic), so the main value is unsure.", "ωB97M-V": 152.1, "PBE0-D3(BJ)": 170.7, "r²SCAN-D4": 208.3, "ωB97M(2)": 187.5, "CCSD(T)": 183.6}, {"member": "CuCl(C2Me2) (Z = Cl)", "note": "It's within the check. ωB97M-V's reaction energy is 27 kJ/mol below CCSD(T)'s 191 (both electronic), so the main value is unsure.", "ωB97M-V": 159.8, "PBE0-D3(BJ)": 173.0, "r²SCAN-D4": 206.2, "ωB97M(2)": 191.9, "CCSD(T)": 187.1}, {"member": "Cu(acac)(C2Me2) (Z = acac, acetylacetonato)", "note": "It's within the check.", "ωB97M-V": 147.5, "PBE0-D3(BJ)": 162.4, "r²SCAN-D4": 195.3, "ωB97M(2)": 171.5, "CCSD(T)": 164.3}, {"member": "Cu(hfac)(C2Me2) (Z = hfac, hexafluoroacetylacetonato)", "note": "It's within the check.", "ωB97M-V": 159.0, "PBE0-D3(BJ)": 172.8, "r²SCAN-D4": 205.9, "ωB97M(2)": 184.1, "CCSD(T)": 175.1}, {"member": "Cu(nacnac)(C2Me2) (Z = nacnac, N,N'-dimethyl-2,4-pentanediiminato)", "note": "It's within the check.", "ωB97M-V": 112.1, "PBE0-D3(BJ)": 124.5, "r²SCAN-D4": 150.0, "ωB97M(2)": 130.3, "CCSD(T)": 123.5}], "agreement": {"margin": 4.0, "all methods": {"on_each_member's_sign": {"agree": 5, "disagree": 0}, "on_each_pair's_order": {"agree": 7, "disagree": 1, "too_close_to_tell": 2}}, "PBE0-D3(BJ) against ωB97M-V": {"on_each_member's_sign": {"agree": 5, "disagree": 0}, "on_each_pair's_order": {"agree": 7, "disagree": 0, "too_close_to_tell": 3}, "mean_difference": 14.6, "mean_absolute_difference_as_percent_of_the_mean_size": 10.0, "mean_absolute_difference_in_changes_between_members_as_percent_of_their_mean_size": 13.2}, "r²SCAN-D4 against ωB97M-V": {"on_each_member's_sign": {"agree": 5, "disagree": 0}, "on_each_pair's_order": {"agree": 7, "disagree": 0, "too_close_to_tell": 3}, "mean_difference": 47.0, "mean_absolute_difference_as_percent_of_the_mean_size": 32.2, "mean_absolute_difference_in_changes_between_members_as_percent_of_their_mean_size": 35.5}, "ωB97M(2) against ωB97M-V": {"on_each_member's_sign": {"agree": 5, "disagree": 0}, "on_each_pair's_order": {"agree": 8, "disagree": 0, "too_close_to_tell": 2}, "mean_difference": 27.0, "mean_absolute_difference_as_percent_of_the_mean_size": 18.5, "mean_absolute_difference_in_changes_between_members_as_percent_of_their_mean_size": 39.8}, "CCSD(T) against ωB97M-V": {"on_each_member's_sign": {"agree": 5, "disagree": 0}, "on_each_pair's_order": {"agree": 7, "disagree": 1, "too_close_to_tell": 2}, "mean_difference": 20.6, "mean_absolute_difference_as_percent_of_the_mean_size": 14.1, "mean_absolute_difference_in_changes_between_members_as_percent_of_their_mean_size": 48.1}}}]}